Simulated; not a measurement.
{"formula": "BaSr2SnO5", "space_group": "Immm", "property": "electric field gradients and quadrupole couplings", "method": {"name": "r²SCAN", "program": "dft", "known_error": "In our tests on 74 crystals, 83 quadrupole couplings of various elements lay typically 10% from the measured ones, and within 25% four times in five, though small ones can be far off."}, "notes": ["The gradients are for atoms at rest. Vzz is the tensor's principal value of largest size. A coupling is the size of eQVzz/h, for the isotope's tabulated quadrupole moment Q (Stone, IAEA, INDC(NDS)-0833, 2021). A site's number counts its element's sites in the structure's order.", "Spin–orbit coupling is left out, which can move the gradients at and beside Sn. In our tests it moved some heavy elements' by next to nothing, and Bi's in Bi₂Se₃ by over half.", "The remaining notes are on the crystal's structure and ground state.", "The gap in r²SCAN is typically 20 to 30% too narrow, by our tests."], "values": {"sites": {"Ba": {"Vzz_1e21_V_per_m2": 14.2, "asymmetry": 0.11, "isotope": "137Ba", "quadrupole_coupling_size_MHz": 81.3, "highest_NQR_line_MHz": 40.7}, "Sr": {"Vzz_1e21_V_per_m2": -6.85, "asymmetry": 0.72, "isotope": "87Sr", "quadrupole_coupling_size_MHz": 50.5, "highest_NQR_line_MHz": 8.05}, "Sn": {"Vzz_1e21_V_per_m2": -2.99, "asymmetry": 0.26}, "O1": {"Vzz_1e21_V_per_m2": 8.56, "asymmetry": 0.17, "Vzz_axis": "along a (towards a neighbouring Sn)", "isotope": "17O", "quadrupole_coupling_size_MHz": 5.3, "highest_NQR_line_MHz": 1.58}, "O2": {"Vzz_1e21_V_per_m2": 4.2, "asymmetry": 0.32, "Vzz_axis": "towards a neighbouring Sn", "isotope": "17O", "quadrupole_coupling_size_MHz": 2.6, "highest_NQR_line_MHz": 0.764}}}, "structure": {"cell": {"a": 4.035, "b": 6.058, "c": 11.865}, "sites": [["Ba", "2a", 0, 0, 0], ["Sr", "4j", 0.5, 0, 0.2845], ["Sn", "2c", 0.5, 0.5, 0], ["O", "2d", 0.5, 0, 0.5], ["O", "8l", 0, 0.237, 0.3716]], "relaxed_in": "r²SCAN", "starting_structure": "a calculated one from the Alexandria database"}, "ground_state": {"method": "r²SCAN", "program": "dft", "energy_above_hull_meV_per_atom": 14, "magnetic_order": "none"}, "notes_on_the_results": {"notes": ["By Löwdin's projections, O1's p orbital along the axis of Vzz holds 1.55 electrons, and the two across it 1.77 each on average; O2's p orbital along the axis of Vzz holds 1.60 electrons, and the two across it 1.72 each on average. These counts move charge from anions to cations, so they compare only between sites with like neighbours, and to about 0.03 electron. In our tests such counts followed large changes of a gradient, but not always those of about 10%."]}, "run_times": {"this_property": ["r²SCAN single point with electric field gradients (9 atoms, 240 k-points): 10 s on 4 vCPUs (AMD EPYC).", "r²SCAN single point (9 atoms, 240 k-points): 12 s on 4 vCPUs (AMD EPYC).", "Together these used 88 vCPU-seconds."]}}